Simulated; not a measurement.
{"material": "amorphous Si₆₁Al₂₃Ge₁₆ oxide", "family": "silicate glasses and oxynitrides", "design": {"base": "Si", "second": "Al", "second_percent": 23, "third": "Ge", "third_percent": 16, "fourth": null, "fourth_percent": 0, "nitrogen": 0}, "nominal_atomic_percent": {"Al": 7.97, "Ge": 5.55, "O": 65.34, "Si": 21.14}, "method": "One cell of this glass, which learned potentials quenched from the melt and DFT then relaxed. One cell's values scatter about the glass's. Springs kept the hot anions from pairing. So fast a quench leaves more disorder than a real glass has, and the composition may really crystallise or unmix. VASP then calculated the cells in r²SCAN+rVV10 at one k-point, without spin. A cell counts as relaxed if no force is over 0.15 eV/Å. A learned potential proposes how the ions follow a strain or a field, and directions in which it slides are pinned. That can leave one cell's modulus a fifth too high. The moduli are Voigt's averages, an upper bound. Neighbours are counted within 1.32 times the cation's usual distance to its three nearest anions, and their means are over the cations. The mean bond length averages each kind of bond's median. The formation energy is from the elements' crystals and molecules, whose runs had their own cutoff and k-meshes, with no correction. The electrons' responses are plain r²SCAN's. The spectrum is of independent electrons on a finer mesh, with the empty bands raised by HSE06's shift. Tauc's line is fitted where α is 30,000 to 200,000 per cm, and no gap is given where it ends well below the cells' lowest transitions. The index is at 633 nm, from ε∞ in a finite field, with that spectrum's dispersion.", "check_against_measurements": {"summary": "Against measurements on dense films and bulk glasses of oxides and oxynitrides, this method's mean error, and its root-mean-square error in a change, were: density 1% low and 5% (45 cases); Young's modulus 18% low and 21% (29 cases); index 1% high and 3% (34 cases); dielectric constant κ 3% low and 37% (76 cases); Tauc gap 13% low and 23% (31 cases, and 1 with no value). Over amorphous materials of all sorts, they were 1% high and 2% for 50 bond lengths, and 1% high and 13% for 53 coordination numbers. No formation energy or thermal conductivity was compared.", "properties": {"density": {"bar": "met", "least_change_taken_as_resolved": "12%"}, "Young's modulus": {"bar": "missed, with an error in a change of 21% (23% among films), against a bar of 11% and 64% for predicting no change", "least_change_taken_as_resolved": "26%"}, "refractive index": {"bar": "missed, with an error in a change of 4.1% among films, against a bar of 3.5% and 19% for predicting no change", "least_change_taken_as_resolved": "7%"}, "dielectric constant κ": {"bar": "missed, with an error in a change of 37% (45% among films), against a bar of 15% and 90% for predicting no change", "least_change_taken_as_resolved": "57%"}, "Tauc gap": {"bar": "missed, with an error in a change of 23%, against a bar of 9% and 39% for predicting no change", "least_change_taken_as_resolved": "26%"}, "mean bond length": {"bar": "missed, with an error in a change of 2.7% among films, against a bar of 2% and 22% for predicting no change", "least_change_taken_as_resolved": "4%"}, "mean coordination number": {"bar": "missed, with an error in a change of 13% (15% among films), against a bar of 10% and 69% for predicting no change", "least_change_taken_as_resolved": "17%"}}}, "atoms_in_the_cell": {"Al": 8, "Ge": 6, "O": 66, "Si": 21}, "density_g_per_cm3": 2.568, "youngs_modulus_gpa": 67.308, "mean_coordination": 4.0, "mean_bond_length_angstrom": 1.668, "formation_energy_ev_per_atom": -2.764, "static_dielectric_constant": 4.816, "refractive_index": 1.518, "tauc_gap_ev": 4.94, "bulk_modulus_gpa": 38.856, "shear_modulus_gpa": 27.783, "electronic_dielectric_constant": 2.275, "hse06_gap_between_levels_at_gamma_ev": 4.26, "failures": [], "structure_from_the_learned_potential": {"cubic_cell_side_angstrom": 11.436, "positions_angstrom": {"Al": [[11.421, 6.509, 1.78], [5.408, 7.433, 9.722], [1.645, 1.205, 6.547], [3.253, 4.965, 5.415], [8.247, 3.793, 7.879], [9.681, 8.955, 1.114], [3.677, 0.347, 8.565], [7.856, 6.196, 9.496]], "Ge": [[2.222, 7.658, 0.067], [7.308, 9.309, 10.826], [6.834, 7.678, 4.724], [5.874, 2.3, 9.477], [3.611, 2.784, 0.014], [3.513, 11.284, 2.638]], "O": [[5.06, 1.475, 8.269], [0.754, 11.178, 6.544], [3.572, 6.034, 4.072], [1.07, 6.343, 3.095], [9.699, 7.19, 1.587], [3.853, 1.481, 3.122], [10.516, 9.449, 5.502], [1.977, 6.921, 9.941], [7.221, 7.806, 9.824], [4.525, 8.037, 8.423], [10.75, 5.064, 1.06], [4.555, 10.8, 1.3], [0.112, 0.987, 1.493], [5.495, 8.284, 3.83], [8.213, 4.838, 1.888], [6.548, 6.87, 6.251], [7.9, 2.139, 5.359], [1.918, 10.732, 2.161], [8.913, 5.446, 8.256], [4.114, 10.49, 4.068], [3.99, 8.545, 5.894], [2.838, 8.384, 3.435], [11.267, 6.756, 8.364], [3.425, 10.34, 7.711], [9.819, 0.506, 5.678], [7.982, 8.914, 5.112], [10.064, 9.326, 10.89], [0.72, 7.765, 0.828], [7.268, 3.22, 9.232], [5.699, 5.65, 1.976], [5.328, 2.413, 11.11], [0.719, 2.598, 6.112], [3.148, 1.095, 5.74], [0.884, 3.812, 8.376], [7.579, 6.547, 3.653], [9.533, 7.195, 6.395], [4.022, 11.354, 10.216], [1.783, 5.128, 6.28], [8.035, 0.467, 7.547], [2.084, 7.971, 7.503], [10.71, 9.919, 2.101], [6.282, 5.847, 8.638], [3.024, 9.142, 11.285], [8.795, 9.368, 7.603], [10.705, 4.833, 6.549], [0.743, 11.134, 10.794], [4.523, 5.135, 6.631], [6.698, 4.098, 3.926], [3.192, 6.692, 1.44], [4.85, 6.341, 10.974], [5.506, 9.176, 10.846], [3.757, 4.218, 0.969], [0.596, 9.118, 9.23], [6.948, 4.205, 6.609], [0.223, 11.41, 3.996], [2.545, 1.529, 0.594], [3.19, 3.489, 4.562], [9.379, 2.639, 7.395], [5.368, 2.285, 5.261], [8.579, 5.744, 10.949], [3.013, 3.291, 9.887], [7.922, 9.239, 0.966], [0.643, 2.253, 10.463], [10.175, 11.084, 9.017], [2.172, 1.415, 8.334], [7.624, 10.602, 9.708]], "Si": [[1.621, 2.712, 9.246], [7.01, 5.271, 2.86], [3.506, 8.775, 7.418], [4.086, 8.917, 4.347], [5.957, 5.6, 7.028], [4.48, 5.666, 0.938], [4.246, 10.193, 11.276], [6.68, 3.153, 5.221], [11.083, 10.973, 5.434], [0.709, 4.058, 6.742], [2.585, 6.818, 3.137], [8.836, 1.435, 6.486], [3.843, 2.064, 4.675], [10.205, 6.106, 7.354], [0.331, 11.07, 2.435], [9.258, 5.646, 0.948], [11.11, 10.174, 10.018], [8.684, 10.74, 8.467], [0.981, 1.111, 0.137], [1.118, 7.68, 8.743], [9.218, 8.767, 6.15]]}}, "structure_relaxed_by_dft": {"cubic_cell_side_angstrom": 11.411, "positions_angstrom": {"Al": [[11.402, 6.479, 1.779], [5.399, 7.424, 9.697], [1.642, 1.201, 6.54], [3.244, 4.966, 5.4], [8.237, 3.782, 7.868], [9.663, 8.918, 1.118], [3.669, 0.353, 8.54], [7.832, 6.172, 9.481]], "Ge": [[2.219, 7.638, 0.06], [7.3, 9.28, 10.815], [6.809, 7.671, 4.711], [5.854, 2.302, 9.466], [3.602, 2.777, 0.038], [3.51, 11.27, 2.618]], "O": [[5.043, 1.486, 8.243], [0.753, 11.147, 6.549], [3.59, 6.034, 4.065], [1.076, 6.317, 3.094], [9.686, 7.153, 1.583], [3.852, 1.494, 3.098], [10.493, 9.418, 5.484], [1.974, 6.887, 9.913], [7.216, 7.784, 9.807], [4.516, 8.02, 8.395], [10.749, 5.031, 1.048], [4.552, 10.767, 1.293], [0.093, 0.989, 1.494], [5.482, 8.278, 3.796], [8.211, 4.81, 1.896], [6.519, 6.848, 6.231], [7.889, 2.139, 5.35], [1.916, 10.714, 2.142], [8.885, 5.438, 8.232], [4.102, 10.482, 4.056], [3.991, 8.526, 5.872], [2.82, 8.376, 3.426], [11.232, 6.742, 8.333], [3.411, 10.323, 7.688], [9.801, 0.496, 5.665], [7.941, 8.919, 5.117], [10.026, 9.304, 10.867], [0.715, 7.737, 0.821], [7.249, 3.229, 9.218], [5.705, 5.653, 1.972], [5.32, 2.397, 11.109], [0.718, 2.591, 6.101], [3.128, 1.091, 5.706], [0.893, 3.824, 8.354], [7.582, 6.543, 3.654], [9.491, 7.173, 6.361], [4.012, 11.343, 10.189], [1.763, 5.139, 6.245], [8.012, 0.462, 7.527], [2.075, 7.955, 7.474], [10.691, 9.889, 2.099], [6.26, 5.838, 8.624], [3.003, 9.129, 11.238], [8.785, 9.341, 7.6], [10.666, 4.818, 6.521], [0.74, 11.109, 10.774], [4.5, 5.104, 6.621], [6.674, 4.105, 3.929], [3.193, 6.686, 1.445], [4.836, 6.336, 10.948], [5.492, 9.15, 10.812], [3.746, 4.221, 0.983], [0.599, 9.085, 9.226], [6.932, 4.193, 6.604], [0.242, 11.383, 3.996], [2.536, 1.513, 0.608], [3.179, 3.492, 4.548], [9.371, 2.623, 7.394], [5.355, 2.278, 5.249], [8.568, 5.71, 10.921], [3.021, 3.289, 9.877], [7.904, 9.196, 0.989], [0.645, 2.254, 10.441], [10.155, 11.069, 8.998], [2.172, 1.422, 8.314], [7.605, 10.585, 9.701]], "Si": [[1.626, 2.719, 9.227], [7.01, 5.267, 2.859], [3.498, 8.758, 7.394], [4.076, 8.908, 4.328], [5.932, 5.582, 7.019], [4.481, 5.666, 0.942], [4.237, 10.17, 11.24], [6.665, 3.152, 5.216], [11.068, 10.938, 5.428], [0.703, 4.058, 6.719], [2.585, 6.806, 3.133], [8.822, 1.428, 6.473], [3.834, 2.066, 4.654], [10.166, 6.093, 7.326], [0.332, 11.046, 2.431], [9.25, 5.608, 0.942], [11.084, 10.15, 9.997], [8.66, 10.717, 8.457], [0.974, 1.11, 0.142], [1.116, 7.652, 8.718], [9.189, 8.749, 6.139]]}}, "run_times": ["melt and quench on the learned potential PET-MAD-S 1.6 (with VASP's single points, to correct its pressure), 6 runs (98 to 101 atoms): 7,199 to 15,813 s each on 4 vCPUs (AMD EPYC, Intel Xeon).", "r²SCAN+rVV10 relaxation in VASP, 6 runs (98 to 101 atoms): 493 to 1,123 s each on 16 vCPUs (AMD EPYC, Intel Xeon).", "r²SCAN response to a field in VASP, 4 runs (98 to 101 atoms): 991 to 2,062 s each on 16 vCPUs (AMD EPYC, Intel Xeon).", "r²SCAN+rVV10 force constants in VASP, 4 runs (98 to 101 atoms): 842 to 1,354 s each on 16 vCPUs (AMD EPYC, Intel Xeon).", "r²SCAN+rVV10 elastic constants in VASP, 6 runs (98 to 101 atoms): 1,732 to 3,555 s each on 16 vCPUs (AMD EPYC).", "HSE06 levels in VASP, 4 runs (98 to 101 atoms): 195 to 227 s each on 16 vCPUs (AMD EPYC).", "r²SCAN optical spectrum in VASP, 4 runs (98 to 101 atoms): 564 to 885 s each on 16 vCPUs (AMD EPYC).", "r²SCAN response to a field in VASP (again, by damped steps, as the Born charges had missed their sum rule), 2 runs (98 to 101 atoms): 1,531 to 2,455 s each on 16 vCPUs (AMD EPYC, Intel Xeon)."]}